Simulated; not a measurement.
{"formula": "Na2TlNiO4", "space_group": "P2/m", "property": "plasma frequency and Fermi velocity", "method": {"name": "r²SCAN+U (U = 2.4 eV on Ni)", "program": "The DFT code and BoltzTraP2 26.3.1", "known_error": "In our tests on 28 metals, its plasma frequencies missed the measured ones by 13% in the median and were mostly too high, most of all in the magnets Fe and FeSn, at 1.7 and 2.6 times the measured."}, "notes": ["BoltzTraP2 interpolated the bands from 792 irreducible k-points. The sums over the Fermi surface are at 300 K, without spin–orbit coupling. The plasma frequency is Drude's, unscreened. All electrons are taken to have one mean free path λ, which isn't calculated. Correlations that make electrons heavier are left out.", "These figures depend on the U, and this method can leave a real Mott insulator metallic.", "These are the figures of the magnetic order that is given, and can change much with that order.", "The remaining notes are on the crystal's structure and ground state.", "r²SCAN+U can choose the wrong magnetic order, or give one to a crystal that really has none."], "caution": "Some of these results are doubtful; see the notes after them.", "structure": {"cell": {"a": 5.457, "b": 3.222, "c": 5.615, "beta": 108.14}, "sites": [["Na", "1a", 0, 0, 0], ["Na", "1e", 0.5, 0.5, 0], ["Tl", "1f", 0, 0.5, 0.5], ["Ni", "1g", 0.5, 0, 0.5], ["O", "2m", 0.2848, 0, 0.71], ["O", "2n", 0.2805, 0.5, 0.2912]], "relaxed_in": "r²SCAN+U (U = 2.4 eV on Ni)", "starting_structure": "a calculated one from the Alexandria database"}, "values": {"plasma_frequency_eV": 0.31, "rms_fermi_velocity_1e5_m_per_s": 1.27, "resistivity_times_mean_free_path_1e-16_ohm_m2": 740, "lowest_plasma_frequency_eV": 0.25, "highest_plasma_frequency_eV": 0.34, "resistivity_times_mean_free_path_along_best_axis_1e-16_ohm_m2": 604, "resistivity_times_mean_free_path_along_worst_axis_1e-16_ohm_m2": null}, "ground_state": {"method": "r²SCAN+U", "program": "dft", "energy_above_hull_meV_per_atom": 92, "magnetic_order": "antiferromagnetic", "kind_of_order_is_decided_in_this_method": false}, "notes_on_the_results": {"notes": ["The plasma frequency is 0.34 eV at 7° from the normal to the bc plane, 0.32 along b and 0.25 at 7° from c, with a root mean square of 0.31. On their own k-mesh, these sums have 0.027 states per eV and atom at the Fermi level.", "The resistivity times λ is 604 × 10⁻¹⁶ Ω m² at 9° from a, 617 along b and 1300 at 9° from the normal to the ab plane, with a harmonic mean of 740. A product of over 999 isn't given as a value, since it is only rough, and the k-mesh's noise can make it far too low.", "In this method it has few carriers, whose number rests on a slight overlap of the bands, so these figures are only rough.", "The remaining notes are on the crystal's structure and ground state.", "The magnetic order is undecided, since the lowest states are too close to rank with confidence.", "The crystal comes out as a metal with its U, which suits insulators: a U favours moments, and an order of charges or orbitals that would open a gap can be missed."]}, "run_times": {"this_property": ["r²SCAN+U single point with band energies, 6 runs (16 atoms, 8×8×8 k-mesh, spin-polarised): from 23 s (bands at 396 k-points) to 84 s (bands at 306 k-points) on 16 vCPUs, summing to 4.8 min.", "BoltzTraP2, band interpolation and Boltzmann transport, 3 runs (16 atoms, 12 bands): from 5 s (116 irreducible k-points) to 7 s (306 irreducible k-points) on 4 vCPUs (AMD EPYC), summing to 17 s.", "Together these used 77 vCPU-minutes."]}}